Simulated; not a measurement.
{"formula": "Fr2Pd3S4", "space_group": "Fmmm", "property": "band gap", "method": {"name": "HSE06, without phonons or spin–orbit coupling, but for the values that name the coupling", "program": "dft", "known_error": "In our tests on nine compounds of Pd, Pt or Ir without moments, none an oxide, fluoride or chloride, HSE06 missed the measured gap by 0.3 eV on average, either way."}, "notes": ["HSE06's band edges were sought on its k-mesh, at points where the ground state's bands lie at or near their edges, and where its own levels pointed to a narrower gap. So a place that symmetry doesn't fix is usually taken from those bands, and is only rough.", "The change that spin–orbit coupling makes to the gap is from HSE06 made self-consistent with it.", "Coordinates of k are in the reciprocal axes of the conventional cell.", "The remaining notes are on the crystal's structure and ground state.", "Nearly all the compounds of Fr from which the hull is built are copies of like elements' compounds, so a missing competing phase is likelier than usual."], "structure": {"cell": {"a": 6.32, "b": 10.717, "c": 14.248}, "sites": [["Fr", "8i", 0, 0, 0.3386], ["Pd", "4a", 0, 0, 0], ["Pd", "8e", 0.25, 0.25, 0], ["S", "16m", 0, 0.1681, 0.1065]], "relaxed_in": "r²SCAN+rVV10", "starting_structure": "a guess, made by putting other elements into another crystal's structure, with its cell estimated from like compounds, by learned potentials and a fit to DFT's volumes"}, "values": {"band_gap_eV": 2.36, "gap_type": "indirect", "valence_top_at": "zone-boundary point k = (0, 1, 1)", "conduction_bottom_at": "near k = (0.37, 0.04, 1)", "least_direct_gap_eV": 2.49, "least_direct_gap_at": "near k = (0, 0.71, 1)", "band_gap_with_spin_orbit_eV": 2.35, "least_direct_gap_with_spin_orbit_eV": 2.49}, "ground_state": {"method": "r²SCAN+rVV10", "program": "dft", "energy_above_hull_meV_per_atom": 0, "band_gap_eV": 1.51, "band_gap_with_spin_orbit_eV": 1.5, "magnetic_order": "none"}, "run_times": {"this_property": ["HSE06 single point with band energies, 2 runs (9 atoms): 19 s (3×3×3 k-mesh, bands at 3 k-points) and 24 s (45 k-points, bands at 9 k-points) on 16 vCPUs (Intel Xeon).", "HSE06+SOC single point with band energies (9 atoms, 3×3×3 k-mesh, bands at 3 k-points): 7.1 min on 32 vCPUs (Intel Xeon).", "Together these used 4.0 vCPU-hours."]}}